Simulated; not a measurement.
{"formula": "BaSn2BrF5", "space_group": "P4/nmm", "property": "Mössbauer parameters", "of": {"nucleus": "119Sn"}, "method": {"name": "r²SCAN", "program": "dft", "known_error": "In our tests its isomer shifts missed 27 measured ones by 0.12 mm/s on average, and its splittings were typically a quarter off, and too large for tin(II)."}, "notes": ["The parameters are for atoms at rest. Velocities are for the γ ray of 23.87 keV. The splitting has the sign of eQVzz, for the excited level's tabulated quadrupole moment Q of −132 mb (Stone, IAEA, INDC(NDS)-0833, 2021). A site's number counts its element's sites in the structure's order.", "The isomer shift is against CaSnO₃ or SnO₂, from the density at the nucleus by a straight line that is fitted to the measured shifts of 27 sites. How well it ranks similar crystals hasn't been tested.", "Spin–orbit coupling is left out, which can move the gradients at and beside Sn. In our tests it moved some heavy elements' by next to nothing, and Bi's in Bi₂Se₃ by over half.", "The remaining notes are on the crystal's structure and ground state.", "The gap of a halide in r²SCAN is typically 25 to 35% too narrow, by our tests."], "structure": {"origin_choice": 2, "cell": {"a": 5.865, "c": 9.553}, "sites": [["Ba", "2a", 0.75, 0.25, 0], ["Sn", "2c", 0.25, 0.25, 0.2747], ["Sn", "2c", 0.25, 0.25, 0.6751], ["Br", "2b", 0.75, 0.25, 0.5], ["F", "2c", 0.25, 0.25, 0.0464], ["F", "8j", 0.0169, 0.0169, 0.8098]], "relaxed_in": "r²SCAN", "starting_structure": "a calculated one from the Open Quantum Materials Database"}, "values": {"sites": {"Sn1": {"isomer_shift_mm_per_s": 3.94, "quadrupole_splitting_mm_per_s": 1.35, "Vzz_1e21_V_per_m2": -16.3, "asymmetry": 0, "Vzz_axis": "along c (towards a neighbouring F)"}, "Sn2": {"isomer_shift_mm_per_s": 4.15, "quadrupole_splitting_mm_per_s": 0.38, "Vzz_1e21_V_per_m2": -4.53, "asymmetry": 0, "Vzz_axis": "along c"}}, "mean_isomer_shift_mm_per_s": 4.05}, "ground_state": {"method": "r²SCAN", "program": "dft", "energy_above_hull_meV_per_atom": 0, "magnetic_order": "none"}, "notes_on_the_results": {"notes": ["By Löwdin's projections, Sn1's valence shell holds 1.78 s and 1.13 p electrons, of which the p orbital along the axis of Vzz holds 0.47 electrons, and the two across it 0.33 each on average; Sn2's valence shell holds 1.85 s and 1.12 p electrons, of which the p orbital along the axis of Vzz holds 0.41 electrons, and the two across it 0.36 each on average. These counts move charge from anions to cations, so they compare only between sites with like neighbours, and to about 0.03 electron. In our tests an imbalance of under 0.2 electron followed the gradient poorly. In a few test crystals an s electron was worth about +3.6 mm/s of shift, and a p electron −0.4."]}, "run_times": {"this_property": ["r²SCAN single point with electric field gradients (18 atoms, 128 k-points): 28 s on 4 vCPUs (Intel Xeon).", "r²SCAN single point (18 atoms, 128 k-points): 37 s on 4 vCPUs (Intel Xeon).", "Together these used 4.3 vCPU-minutes."]}}